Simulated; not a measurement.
{"property": "XPS core-level shifts at a defect", "host": "wurtzite GaN", "formula": "GaN", "space_group": "P6_3mc", "defect": "Ge on a site of N", "symbol": "Ge_N(-1)", "charge": -1, "series": ["Core-level shifts of Ge in wurtzite GaN", "Core-level shifts of the host's atoms around a guest on a site of N in wurtzite GaN"], "method": "Every value is calculated by DFT, and not measured, in the plane-wave PAW program VASP 6.6.1. The cell has 156 sites, on a lattice from r²SCAN in our DFT code, with one mean-value k-point, a cutoff of 410 eV, a finer grid for the density than usual and the PAW files Ga_d_GW, Ge_d_GW and N. The start is the lowest state of this charge in an earlier search of many sites, shapes and spins, in r²SCAN and HSE06. Its relaxation is in the meta-GGA r²SCAN, as a closed shell. That state's bonds, charges and core levels are used to choose at most three atoms, within 5.5 Å of the defect. On that structure, r²SCAN, the screened hybrid HSE06 and the GGA PBEsol give each one's binding energy as the difference of two total energies (ΔSCF), without and with a whole core hole. Its electron leaves the cell, the valence electrons relax, and the atoms and the other core electrons are held. The hole has no spin, and there is no spin–orbit coupling. Such an energy holds a constant of the PAW file, so only its shift is given, from a reference in the same supercell. Our own code aligns each cell with the perfect one by its far atoms' core levels, and takes out the potential of a charged defect's images, as Kumagai and Oba's point charges (Phys. Rev. B 89, 195205) in the crystal's calculated static permittivity. Bader charges are from critic2, with the smooth valence density summed in the whole density's basins, so they can differ from all-electron ones. The warm-ups start from neutral atoms' density, which in a charged cell draws a harmless warning from VASP's mixer (BRMIX).", "definitions": "A positive shift is to a higher binding energy. It's that between two peaks of one sample, with one Fermi level, in the limit of few defects. A defect that moves the Fermi level also moves all the peaks together, which isn't counted. A charged defect's own potential is counted, with no screening by free carriers or by a nearby defect of the other sign. The initial-state part is from the Kohn–Sham core level in the ground state, and the screening part is the rest, which is negative where the electrons screen the hole better than at the reference. The final state is the one that an SCF with a closed shell reached, and there are no satellites, widths or intensities. Few atoms lie beside a dilute defect, so a shift doesn't show that its peak could be seen. A small v is a vacancy.", "lab_check": "This method missed its lab check, whose mark was a mean miss of 25%. On 36 shifts of a host's atom with one or two known bonds changed, r²SCAN's mean miss was 0.63 eV, or 56% of the measured shifts' mean size (59% in HSE06 and 52% in PBEsol). Of the 34 that were measured at 0.3 eV or more, it gave 33 the right sign and 1 almost no shift, but it gave the smaller shift of Si–H in silicon the wrong sign. All are lines of O, C, Si, Ge or As, so no metal's line was checked, and none was measured at a lone defect in a bulk crystal. They are of the same bond at a surface, at an interface or in a film, where its strain, screening and charge differ. Our shift was too large in 13 of the 14 where our defect was charged (mostly O–H), and too small in 15 of the 22 where it was neutral. On 6 shifts between two forms of a guest, mostly in heavily doped or implanted samples, r²SCAN's mean miss was 2.55 eV (89%), with every sign right. Most of that miss is from two shifts in SiO₂ between forms of opposite charge, which it made about 2.5 times too large.", "known_error": "In our tests in r²SCAN, a cell about twice as large moved 35 shifts at 16 charged defects by a mean 0.02 eV (1.5% of their mean size) and at most 0.08, and 12 shifts at 6 neutral ones by a mean 0.04 eV (6%) and at most 0.15, at a deep defect in silicon. A cutoff of 600 eV with harder PAW files for the light elements moved 20 shifts by a mean 0.01 eV (0.7%). Like atoms' core levels in the perfect cells differ by up to 0.04 eV, and mostly by under 0.01, so a shift of under 0.1 eV means little. Searching 47 defects again, with three times the random moves, found a state that was over 0.1 eV lower at 5 of their 154 stable charges (3%), all in oxides.", "lines": [{"line": "Ge 2p", "atom": "Ge1", "which": "the defect's own Ge", "neighbours_in_r²SCAN": "4 Ga at 2.21 to 2.22 Å", "Bader_charge_in_r²SCAN_e": -0.78, "against": "the line of Ge_Ga(+1) in the same crystal", "shift_eV": {"r²SCAN": -4.64, "HSE06": -4.79, "PBEsol": -4.35}, "agreement_between_methods": "The three methods agree on the sign. They span 0.44 eV, or 10% of their mean size.", "parts_in_r²SCAN_eV": {"initial_state": -3.71, "screening": -0.93}, "alignment_and_images_included_in_r²SCAN_eV": -0.62, "reference_sites_in_r²SCAN": [{"neighbours": "4 N at 1.88 to 1.89 Å", "Bader_charge_e": 2.03}]}, {"line": "Ga 2p", "atom": "Ga4", "which": "the Ga whose bonds the defect changes most, or one of several such, which is on or near a site of its own, 2.2 Å from the nearest part of the defect", "neighbours_in_r²SCAN": "3 N at 1.96 Å and 1 Ge at 2.21 Å", "Bader_charge_in_r²SCAN_e": 1.24, "against": "the line of Ga in the perfect crystal", "shift_eV": {"r²SCAN": -0.96, "HSE06": -0.99, "PBEsol": -0.91}, "agreement_between_methods": "The three methods agree on the sign. They span 0.08 eV, or 8% of their mean size.", "parts_in_r²SCAN_eV": {"initial_state": -0.64, "screening": -0.32}, "alignment_and_images_included_in_r²SCAN_eV": -0.29, "reference_sites_in_r²SCAN": [{"neighbours": "4 N at 1.95 Å", "Bader_charge_e": 1.61}]}, {"line": "N 1s", "atom": "N7", "which": "of the N at and around the defect, the one with the largest initial-state shift, which is on or near a site of its own, 3.3 Å from the nearest part of the defect", "neighbours_in_r²SCAN": "4 Ga at 1.91 to 1.97 Å", "Bader_charge_in_r²SCAN_e": -1.61, "against": "the line of N in the perfect crystal", "shift_eV": {"r²SCAN": -0.58, "HSE06": -0.59, "PBEsol": -0.56}, "agreement_between_methods": "The three methods agree on the sign. They span 0.03 eV, or 5% of their mean size.", "parts_in_r²SCAN_eV": {"initial_state": -0.53, "screening": -0.05}, "alignment_and_images_included_in_r²SCAN_eV": -0.28, "reference_sites_in_r²SCAN": [{"neighbours": "4 Ga at 1.95 Å", "Bader_charge_e": -1.61}]}], "structure_in_r²SCAN": {"shape": "One Ge lies on a 4-fold site of N, with 4 Ga at 2.21 to 2.22 Å.", "largest_force_eV_per_Å": 0.03, "triplet_above_the_closed_shell_at_this_structure_and_k_point_eV": 2.23, "nearest_and_most_shifted_atoms": {"columns": "atom, x, y and z (Å from the defect's middle), Bader charge (e), and initial-state shift (eV; Ga 2p, Ge 2p and N 1s) from its own site in the perfect crystal, or for one of the defect's own atoms from its reference", "rows": ["Ge1 0.000 0.000 0.000 -0.78 -3.71", "Ga2 1.805 1.034 0.757 +1.25 -0.65", "Ga3 -0.006 -2.082 0.753 +1.25 -0.64", "Ga4 -1.807 1.033 0.754 +1.24 -0.64", "Ga5 -0.004 -0.001 -2.220 +1.27 -0.62", "Ga6 -0.008 -0.006 3.175 +1.62 -0.24", "N7 1.651 0.950 -2.689 -1.61 -0.53", "N8 -1.659 2.848 0.020 -1.61 -0.48", "N9 1.665 2.849 0.026 -1.61 -0.49", "N10 -0.003 -1.907 -2.692 -1.61 -0.53", "N11 1.638 -2.866 0.022 -1.61 -0.48", "N12 -1.656 0.949 -2.693 -1.61 -0.52", "N13 -1.650 -2.859 0.016 -1.61 -0.48", "N14 3.308 0.009 0.023 -1.61 -0.48", "N15 -3.309 0.008 0.017 -1.61 -0.47", "N16 1.650 0.951 2.712 -1.61 -0.49"]}, "references": {"Ge_Ga(+1)": "One Ge lies on a 4-fold site of Ga, with 4 N at 1.88 to 1.89 Å."}, "primitive_cell_Å": ["3.1839 0.0000 0.0000", "-1.5920 2.7574 0.0000", "0.0000 0.0000 5.1846"], "supercell_matrix": [[3, -1, 1], [-2, -3, 2], [1, -2, -2]], "nearest_image_Å": 12.6}, "run_times": ["r²SCAN relaxation in VASP, with core levels and a triplet's single point, 2 runs (156 atoms): 1,037 to 1,156 s each on 16 vCPUs (AMD EPYC, Intel Xeon).", "r²SCAN relaxation of the perfect cell in VASP, with core levels (156 atoms): 701 s on 16 vCPUs (AMD EPYC).", "r²SCAN single point in VASP, and its Bader charges in critic2, 3 runs (156 atoms): 605 to 809 s each on 16 vCPUs (AMD EPYC).", "r²SCAN single points without a core hole and with each, in VASP, from a semilocal warm-up, 4 runs (156 atoms): 970 to 1,706 s each on 16 vCPUs (AMD EPYC).", "HSE06 single point without a core hole, in VASP, from a semilocal warm-up, 3 runs (156 atoms): 2,499 to 3,015 s each on 16 vCPUs (AMD EPYC).", "HSE06 single point with a core hole, in VASP, from a semilocal warm-up, 6 runs (156 atoms): 1,786 to 3,743 s each on 16 vCPUs (AMD EPYC, Intel Xeon).", "PBEsol single points without a core hole and with each, in VASP, from a semilocal warm-up, 4 runs (156 atoms): 486 to 1,048 s each on 16 vCPUs (AMD EPYC).", "PBEsol single point without a core hole, in VASP, from a semilocal warm-up (156 atoms): 181 s on 16 vCPUs (Intel Xeon)."]}